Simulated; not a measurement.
{"material": "amorphous SiO₂/largely crystalline HfO₂ with an oxide layer of 50% Lu and 50% Pm", "family": "dipole layers between amorphous silica and largely crystalline hafnia", "design": {"dopant": "Lu", "codopant": "Pm", "share": 50}, "added_cations_1e14_per_cm2": {"Lu": 3.63, "Pm": 3.63}, "method": "Learned potentials made this structure. NEP89 quenched the two films, and PET-MAD relaxed them, and then, with every mass set to 25 u, melted the middle of the stack at 5000 K, held it at 3200 K for 4.5 ps, cooled it to 1400 K in 9 ps and then to 100 K, and relaxed it. r²SCAN in our DFT code at 500 eV (PAW, Γ point, dipole correction) then relaxed it for up to 12 steps, towards 0.12 eV/Å. Atoms tagged 0 stayed where the potentials put them, and those tagged 2 moved as one body. The undoped stacks' and crystalline oxides' values were calculated beforehand in our DFT code, with the same PAW files. A threshold shift is the vacuum step of a blank, which is the same stack with a layer of HfO₂, less this stack's. The learned potential is poor for open 4f shells, so it melted La in place of Pm, and only the DFT relaxation tells the two apart. There Pm is trivalent, with its 4f electrons held in the core, so their levels are left out of the gap.", "check_against_measurements": "This method missed its check: for six elements, differences between mean shifts were 0.32 V off, where 0.25 was allowed and predicting no change gives 0.44. That supports a large change's direction, and not its size. The other quantities are unchecked. No measured shift was compared for Lu. No measured shift was compared for Pm.", "limits": "There is no silicon channel, gate metal or fixed charge, and the layer was put at the interface by hand. The potentials have no explicit long-range electrostatics. PET-MAD's energies favour large dipoles more than r²SCAN's do, so it probably exaggerates differences between layers. The slab's free faces can set its gap. The melt's height is fixed by an assumed volume for each oxide, which the added thickness mostly repeats.", "note": "This is one small glass. Its step scatters from glass to glass by 0.6 to 1.2 V, depending on the layer, so only the mean of many is a prediction. A state's shares are as our DFT code divides it among the atoms, and another division would give other shares.", "caution": "Some of these results are doubtful; see the notes after them.", "zero_of_the_shifts": "The blank only adds HfO₂ to HfO₂, which should shift nothing, yet its vacuum step lies 0.26 ± 0.05 V from that of the stack with no layer, for an unknown cause. So the zero of these shifts is unsure by about that much, and those from the blank were mostly more negative than the measured ones.", "threshold_shift_of_all_cells_V": {"mean": -0.48, "standard_error": 0.073, "cells": 127, "mean_from_the_stack_with_no_layer": -0.215}, "r2SCAN": {"vacuum_step_hafnia_less_silica_eV": -1.004, "slab_gap_eV": 4.285, "highest_filled_state_shares": {"O": 0.91, "Si": 0.0, "Hf": 0.03, "Pm": 0.02, "Lu": 0.05}, "lowest_empty_state_shares": {"O": 0.4, "Si": 0.0, "Hf": 0.59, "Pm": 0.0, "Lu": 0.0}, "threshold_shift_V": -0.589, "largest_force_left_eV_per_angstrom": 0.099, "dopants": {"Lu": {"effective_coordination_number": 6.06, "oxygen_bond_angstrom": 2.249, "share_of_its_oxygens_on_Si": 0.48, "share_of_its_oxygens_on_Hf": 0.61}, "Pm": {"effective_coordination_number": 5.09, "oxygen_bond_angstrom": 2.369, "share_of_its_oxygens_on_Si": 0.47, "share_of_its_oxygens_on_Hf": 0.53}}, "Si_O_Si_bridges": 40, "oxygens_on_one_Si": 16, "O_O_bonds": 0}, "structure_from_the_learned_potentials": {"cell_angstrom": [10.5, 10.5, 29.0], "elements": "O O O Si O Si O Si O O O Si Si O Si O Si O O Si O O O Si Si O O O Si Si O Si O Si O Si O Si O Si O O Si O Si O O O O Si O O O O O O O O O O Si O Si O Si O O O O O Si O O O O O Hf O Hf Hf Hf Hf O O O O Hf O O Hf O O Hf O O Hf O O Hf O O O Hf O O O O Hf O Hf Hf O O O Hf O Hf O Hf O Hf O O Hf O O O O O O O O O O Hf Hf O Hf O Hf O O Hf O O O O Pm O O Lu Lu O O O Pm Pm Lu O Pm O O O Lu", "tags": "00010110010111000001011011011100011010101001101101001010110000110101000111112111221121212222221222112111212122122211121211122221211211212212211211111111111111111111", "positions_angstrom": [[5.747, 2.725, 7.602], [1.735, 3.892, 5.634], [0.318, 4.396, 7.78], [6.079, 3.301, 9.131], [6.294, 5.914, 7.462], [6.774, 8.135, 10.461], [2.314, 3.966, 9.716], [0.259, 4.372, 6.153], [9.318, 0.576, 5.372], [9.711, 6.533, 12.19], [5.131, 6.697, 5.366], [9.004, 10.316, 11.084], [1.051, 4.834, 9.174], [4.11, 0.456, 15.873], [8.843, 1.992, 6.032], [10.344, 5.91, 5.75], [7.461, 5.685, 8.564], [9.013, 8.357, 6.012], [1.593, 8.544, 7.736], [8.932, 2.211, 13.038], [6.5, 4.325, 5.411], [5.65, 8.931, 9.629], [9.796, 9.321, 12.188], [5.953, 2.95, 6.013], [1.673, 7.851, 9.201], [6.335, 3.489, 16.053], [3.918, 0.04, 8.599], [0.522, 8.081, 10.322], [0.132, 7.898, 11.89], [4.241, 8.97, 8.907], [9.634, 3.344, 5.542], [9.035, 6.769, 6.214], [1.346, 0.962, 8.404], [3.647, 4.382, 10.582], [9.202, 3.653, 12.281], [6.416, 5.857, 5.833], [7.994, 9.239, 10.445], [2.049, 9.017, 6.253], [6.26, 2.422, 10.489], [10.226, 0.905, 8.435], [7.205, 6.688, 9.828], [4.352, 7.884, 7.705], [3.193, 3.701, 6.362], [1.686, 6.291, 8.892], [6.185, 4.821, 15.138], [0.735, 9.336, 5.396], [3.05, 8.41, 9.9], [6.223, 7.901, 11.946], [9.304, 1.963, 7.601], [10.246, 4.893, 12.034], [8.743, 6.346, 7.786], [9.842, 10.011, 7.708], [1.268, 7.998, 13.0], [4.4, 3.028, 5.449], [8.431, 0.984, 12.03], [3.531, 5.275, 6.843], [4.907, 4.386, 9.538], [3.431, 5.662, 11.547], [7.236, 1.981, 5.697], [2.794, 10.474, 6.361], [9.833, 9.723, 6.108], [7.792, 6.409, 5.258], [3.589, 0.996, 14.364], [0.014, 4.861, 10.421], [3.943, 6.858, 6.469], [9.843, 0.657, 9.99], [7.516, 4.09, 8.881], [7.418, 5.719, 14.613], [2.828, 7.73, 5.656], [3.059, 2.506, 7.484], [2.815, 0.906, 7.714], [7.477, 2.452, 13.74], [2.194, 2.782, 20.11], [2.182, 8.166, 20.092], [2.793, 10.303, 13.605], [9.726, 8.383, 15.133], [0.501, 5.627, 23.311], [2.737, 2.385, 14.461], [0.468, 1.313, 19.628], [2.743, 9.976, 16.989], [2.252, 8.292, 22.206], [7.5, 5.628, 23.311], [2.061, 8.594, 15.732], [2.622, 5.954, 18.877], [7.502, 6.88, 21.728], [5.791, 8.198, 20.153], [9.25, 8.291, 22.209], [5.735, 0.543, 19.02], [7.499, 4.156, 21.924], [5.748, 3.04, 22.213], [0.5, 9.406, 21.924], [9.249, 4.48, 23.738], [7.502, 0.376, 23.317], [7.498, 1.629, 21.736], [9.212, 7.688, 20.067], [0.501, 0.375, 23.318], [5.755, 9.728, 23.739], [2.251, 4.478, 23.741], [5.794, 2.692, 12.483], [5.321, 7.901, 14.595], [7.503, 9.409, 21.92], [1.843, 4.351, 16.425], [4.014, 7.316, 19.537], [9.325, 2.72, 20.073], [5.746, 1.672, 23.69], [2.423, 0.429, 18.852], [2.249, 6.92, 23.679], [0.556, 7.023, 19.463], [5.75, 6.923, 23.681], [3.999, 5.628, 23.309], [7.535, 1.291, 19.653], [3.997, 4.154, 21.921], [9.248, 9.727, 23.742], [9.252, 1.67, 23.69], [5.698, 7.786, 16.52], [7.598, 2.467, 18.059], [9.265, 3.806, 18.164], [2.248, 1.668, 23.692], [8.972, 8.956, 16.915], [5.748, 4.482, 23.735], [4.118, 1.641, 19.572], [5.798, 2.855, 20.116], [0.13, 7.897, 17.725], [2.248, 3.037, 22.216], [0.5, 6.879, 21.726], [4.001, 6.88, 21.726], [2.253, 9.726, 23.737], [10.117, 1.624, 13.965], [9.253, 6.921, 23.683], [7.155, 9.14, 15.772], [0.56, 2.537, 18.042], [0.5, 1.628, 21.734], [5.432, 5.935, 19.15], [0.228, 5.106, 18.875], [9.248, 3.04, 22.215], [2.109, 4.091, 18.375], [3.998, 1.629, 21.734], [5.753, 8.292, 22.207], [8.945, 0.364, 16.66], [4.003, 0.375, 23.317], [4.005, 9.408, 21.923], [9.287, 0.221, 19.447], [7.323, 6.882, 19.591], [0.5, 4.155, 21.924], [7.857, 5.13, 18.735], [7.411, 7.819, 17.805], [2.983, 6.227, 14.395], [7.022, 1.245, 15.909], [5.494, 5.769, 16.34], [0.912, 4.715, 13.116], [0.789, 9.857, 14.369], [3.025, 4.366, 13.481], [5.02, 1.26, 13.561], [5.332, 4.3, 13.775], [1.297, 0.53, 16.113], [7.637, 7.773, 13.799], [1.072, 6.519, 15.552], [0.7, 2.582, 15.716], [9.541, 3.817, 16.251], [3.738, 7.814, 12.961], [4.165, 8.401, 17.712], [3.942, 3.218, 11.725], [3.941, 3.092, 18.185], [5.917, 4.11, 18.156]]}, "structure_after_r2SCAN": {"cell_angstrom": [10.5, 10.5, 29.0], "elements": "O O O Si O Si O Si O O O Si Si O Si O Si O O Si O O O Si Si O O O Si Si O Si O Si O Si O Si O Si O O Si O Si O O O O Si O O O O O O O O O O Si O Si O Si O O O O O Si O O O O O Hf O Hf Hf Hf Hf O O O O Hf O O Hf O O Hf O O Hf O O Hf O O O Hf O O O O Hf O Hf Hf O O O Hf O Hf O Hf O Hf O O Hf O O O O O O O O O O Hf Hf O Hf O Hf O O Hf O O O O Pm O O Lu Lu O O O Pm Pm Lu O Pm O O O Lu", "tags": "00010110010111000001011011011100011010101001101101001010110000110101000111112111221121212222221222112111212122122211121211122221211211212212211211111111111111111111", "positions_angstrom": [[5.747, 2.725, 7.602], [1.735, 3.892, 5.634], [0.318, 4.396, 7.78], [6.078, 3.307, 9.106], [6.294, 5.914, 7.462], [6.767, 8.149, 10.353], [2.312, 3.926, 9.646], [0.259, 4.372, 6.153], [9.318, 0.576, 5.372], [9.568, 6.499, 12.068], [5.131, 6.697, 5.366], [8.964, 10.262, 10.97], [1.079, 4.837, 9.142], [4.042, 0.302, 15.6], [8.843, 1.992, 6.032], [10.344, 5.91, 5.75], [7.461, 5.685, 8.564], [9.013, 8.357, 6.012], [1.593, 8.544, 7.736], [8.862, 2.141, 12.791], [6.5, 4.325, 5.411], [5.688, 8.972, 9.506], [9.75, 9.268, 12.072], [5.953, 2.95, 6.013], [1.687, 7.822, 9.174], [6.263, 3.433, 15.702], [3.918, 0.04, 8.599], [0.447, 8.019, 10.191], [0.033, 7.815, 11.743], [4.237, 8.976, 8.892], [9.634, 3.344, 5.542], [9.035, 6.769, 6.214], [1.346, 0.962, 8.404], [3.626, 4.354, 10.527], [9.122, 3.596, 12.053], [6.416, 5.857, 5.833], [8.046, 9.166, 10.252], [2.049, 9.017, 6.253], [6.243, 2.363, 10.401], [10.226, 0.905, 8.435], [7.174, 6.665, 9.818], [4.352, 7.884, 7.705], [3.193, 3.701, 6.362], [1.766, 6.27, 8.846], [6.18, 4.804, 14.838], [0.735, 9.336, 5.396], [3.053, 8.4, 9.898], [6.179, 7.986, 11.82], [9.304, 1.963, 7.601], [10.146, 4.868, 11.942], [8.743, 6.346, 7.786], [9.842, 10.011, 7.708], [1.222, 7.863, 12.794], [4.4, 3.028, 5.449], [8.259, 0.895, 11.856], [3.531, 5.275, 6.843], [4.913, 4.39, 9.515], [3.383, 5.639, 11.469], [7.236, 1.981, 5.697], [2.794, 10.474, 6.361], [9.833, 9.723, 6.108], [7.792, 6.409, 5.258], [3.557, 0.856, 14.094], [0.031, 4.904, 10.361], [3.943, 6.858, 6.469], [9.878, 0.652, 9.987], [7.516, 4.09, 8.881], [7.425, 5.676, 14.31], [2.828, 7.73, 5.656], [3.059, 2.506, 7.484], [2.815, 0.906, 7.714], [7.455, 2.394, 13.569], [2.109, 2.7, 19.636], [2.104, 8.063, 19.631], [2.781, 10.18, 13.285], [9.63, 8.29, 14.794], [0.424, 5.509, 22.836], [2.706, 2.241, 14.185], [0.404, 1.216, 19.152], [2.632, 9.825, 16.652], [2.175, 8.173, 21.731], [7.422, 5.509, 22.836], [1.957, 8.513, 15.359], [2.543, 5.853, 18.419], [7.424, 6.762, 21.252], [5.723, 8.108, 19.682], [9.173, 8.172, 21.734], [5.658, 0.449, 18.522], [7.421, 4.038, 21.448], [5.67, 2.922, 21.738], [0.422, 9.288, 21.448], [9.171, 4.361, 23.263], [7.424, 0.257, 22.842], [7.421, 1.511, 21.26], [9.148, 7.597, 19.617], [0.423, 0.256, 22.842], [5.678, 9.61, 23.263], [2.173, 4.359, 23.265], [5.728, 2.635, 12.345], [5.29, 7.848, 14.31], [7.426, 9.29, 21.445], [1.793, 4.29, 15.923], [3.937, 7.199, 19.107], [9.236, 2.577, 19.606], [5.668, 1.554, 23.214], [2.313, 0.326, 18.489], [2.171, 6.802, 23.203], [0.488, 6.917, 19.003], [5.673, 6.804, 23.206], [3.922, 5.509, 22.834], [7.455, 1.167, 19.184], [3.919, 4.036, 21.446], [9.171, 9.608, 23.266], [9.174, 1.552, 23.214], [5.644, 7.759, 16.212], [7.525, 2.332, 17.599], [9.177, 3.711, 17.715], [2.17, 1.549, 23.216], [8.921, 8.999, 16.548], [5.67, 4.364, 23.26], [4.03, 1.547, 19.104], [5.716, 2.735, 19.651], [0.09, 7.848, 17.302], [2.171, 2.919, 21.741], [0.422, 6.761, 21.25], [3.923, 6.762, 21.25], [2.175, 9.607, 23.261], [10.146, 1.538, 13.544], [9.175, 6.802, 23.208], [7.072, 9.171, 15.46], [0.492, 2.461, 17.587], [0.423, 1.509, 21.259], [5.366, 5.833, 18.763], [0.154, 5.012, 18.382], [9.171, 2.921, 21.74], [2.034, 4.011, 17.885], [3.92, 1.51, 21.258], [5.676, 8.173, 21.732], [8.933, 0.374, 16.039], [3.925, 0.256, 22.841], [3.927, 9.289, 21.447], [9.206, 0.098, 18.827], [7.265, 6.781, 19.14], [0.423, 4.036, 21.448], [7.78, 5.022, 18.302], [7.406, 7.751, 17.392], [2.95, 6.222, 14.221], [6.906, 1.192, 15.561], [5.483, 5.736, 16.03], [0.786, 4.715, 13.058], [0.707, 9.804, 14.041], [2.962, 4.319, 13.433], [5.038, 1.153, 13.404], [5.288, 4.304, 13.51], [1.243, 0.448, 15.772], [7.553, 7.745, 13.606], [0.961, 6.491, 15.166], [0.617, 2.487, 15.315], [9.461, 3.748, 15.817], [3.657, 7.746, 12.783], [4.065, 8.318, 17.336], [3.877, 3.155, 11.624], [3.855, 2.987, 17.724], [5.834, 4.019, 17.76]]}, "notes_on_the_results": {"known_limit": "Where our DFT code holds a lanthanide's 4f shell in the core, it uses pslibrary's PAW files with an added f projector. That projector was set by agreement with VASP, so a repeat in VASP isn't wholly independent. "}, "run_times": ["melt and quench of 2 cells with the learned potential PET-MAD, 64 runs (164 atoms): 2,799 to 5,466 s each on 4 vCPUs (AMD EPYC, Intel Xeon).", "r²SCAN relaxation in our DFT code, 128 runs (164 atoms): 192 to 1,588 s each on 16 vCPUs (AMD EPYC, Intel Xeon).", "HSE06 single point in our DFT code, 4 runs (164 atoms): 889 to 1,066 s each on 16 vCPUs (Intel Xeon)."]}